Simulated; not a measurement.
{"series": "The residual resistivity of RuAl (CsCl type) with Cu on sites of Ru", "what_changes": "their number", "about": "These values are gathered from the members' own records, and the series may have further members that aren't given here. A pair of members is compared in the methods that have both. The methods disagree on it if two put it in opposite orders, each by more than any stated margin, and it's otherwise too close to tell if one is within that margin. Signs are counted likewise. A percentage is null where the mean size is within the margin. Agreement between methods doesn't show that they're right.", "quantities": [{"quantity": "the residual resistivity, in µΩ·cm", "methods_and_checks": ["The Kubo–Greenwood formula on plane-wave DFT in VASP, with our own extrapolation from an added scattering rate η to none, in three random supercells of about 200 sites, with their atoms at rest after relaxations by a learned potential and then PBEsol. The cells' scatter leaves a value unsure by several per cent or more, in all the methods alike, so close members' order is unsure. We didn't calculate whether a crystal would hold so much disorder. We compared about 680 of our results with about 3 defects for each 100 sites, in PBEsol, with the dilute limit by another method and program, which they needn't match exactly. In hosts with ample carriers, about 530 defects with no spin gave a median of 0.99 times that limit, with four fifths between 0.78 and 1.22 times, and all between 0.3 and 2.5. Another 70 weak scatterers, whose limit is under 5 µΩ·cm, gave 0.8 to 2.3 times, and 34 that were run with spin 0.2 to 1.9. In semimetals and other hosts with few carriers, 46 gave 0.1 to 3.3 times. That leaves out the cases that we call unresolved and ten whose guests lay in another place, and no larger amount was compared. The functionals share these errors, so their spread is no bound on them. This method narrowly passed its lab check on crystals. r²SCAN (or PBEsol, for three with moments) was off by a factor of 1.32 on average, where our limit for passing is 1.35, against the measured residual resistivities of 21 crystals with 2 to 26% of vacancies or solutes. It gave 0.6 to 1.3 times the measured value, but 3.5 times for one nitride whose perfect crystal is unstable. It put in the right order all ten pairs that differ only in amount, and whose measured values differ by over 20%. None had interstitials or exchanged atoms, and none was of NiAl, TiN, Ru, Mo, Rh or Ir."], "members": [{"member": "2.8 for each 100 of all its sites, which is 6% of its Ru sites", "r²SCAN": 11.7, "PBEsol": 11.8, "LDA": 11.9}, {"member": "6.1 for each 100 of all its sites, which is 12% of its Ru sites", "r²SCAN": 25.9, "PBEsol": 26.8, "LDA": 26.9}, {"member": "11.8 for each 100 of all its sites, which is 24% of its Ru sites", "r²SCAN": 56.3, "PBEsol": 56.4, "LDA": 56.4}], "agreement": {"margin": 2.0, "all methods": {"on_each_member's_sign": {"agree": 3, "disagree": 0}, "on_each_pair's_order": {"agree": 3, "disagree": 0}}, "PBEsol against r²SCAN": {"on_each_member's_sign": {"agree": 3, "disagree": 0}, "on_each_pair's_order": {"agree": 3, "disagree": 0}, "mean_difference": 0.367, "mean_absolute_difference_as_percent_of_the_mean_size": 1.2, "mean_absolute_difference_in_changes_between_members_as_percent_of_their_mean_size": 1.8}, "LDA against r²SCAN": {"on_each_member's_sign": {"agree": 3, "disagree": 0}, "on_each_pair's_order": {"agree": 3, "disagree": 0}, "mean_difference": 0.433, "mean_absolute_difference_as_percent_of_the_mean_size": 1.4, "mean_absolute_difference_in_changes_between_members_as_percent_of_their_mean_size": 2.0}}}]}